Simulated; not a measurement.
{"formula": "Y2Ti2GeSi", "space_group": "P4mm", "property": "electric field gradients and quadrupole couplings", "method": {"name": "r²SCAN", "program": "dft", "known_error": "These runs use the DFT code's usual PAW data, as the ground state did."}, "notes": ["The gradients are for atoms at rest. Vzz is the tensor's principal value of largest size. A coupling is the size of eQVzz/h, for the isotope's tabulated quadrupole moment Q (Stone, IAEA, INDC(NDS)-0833, 2021). A site's number counts its element's sites in the structure's order.", "The gradients are those of the magnetic state, whose order, uneven filling of the orbitals or slight distortion can give a site a gradient or an asymmetry that the structure's symmetry forbids. Where it makes a site's atoms differ, the largest is given. An NQR line leaves out the hyperfine field of that order, which would split it.", "The remaining notes are on the crystal's structure and ground state.", "r²SCAN can give a metal moments that are too large, or that the real one lacks, and can choose the wrong order."], "caution": "Some of these results are doubtful; see the notes after them.", "values": {"sites": {"Y1": {"Vzz_1e21_V_per_m2": -2.88, "asymmetry": 0.0}, "Y2": {"Vzz_1e21_V_per_m2": -2.87, "asymmetry": 0.0}, "Ti": {"Vzz_1e21_V_per_m2": -0.65, "asymmetry": 0.84, "Vzz_axis": "along c", "isotope": "49Ti", "quadrupole_coupling_size_MHz": 3.89, "highest_NQR_line_MHz": 0.77}, "Ge": {"Vzz_1e21_V_per_m2": 1.96, "asymmetry": 0.0, "isotope": "73Ge", "quadrupole_coupling_size_MHz": 9.3, "highest_NQR_line_MHz": 1.55}, "Si": {"Vzz_1e21_V_per_m2": 0.6, "asymmetry": 0.0}}}, "structure": {"cell": {"a": 4.032, "c": 7.707}, "sites": [["Y", "1a", 0, 0, 0], ["Y", "1b", 0.5, 0.5, 0.3033], ["Ti", "2c", 0.5, 0, 0.6555], ["Ge", "1a", 0, 0, 0.4133], ["Si", "1b", 0.5, 0.5, 0.8893]], "relaxed_in": "r²SCAN", "starting_structure": "a calculated one from the Open Quantum Materials Database"}, "ground_state": {"method": "r²SCAN", "program": "dft", "energy_above_hull_meV_per_atom": 0, "magnetic_order": "antiferromagnetic"}, "notes_on_the_results": {"notes": ["At Y1, Y2, Ge and Si, a coarser mesh of k-points may change the gradient by up to a quarter, or by 0.04 × 10²¹ V/m² where it is small.", "Where the asymmetry is near 1, Vzz's sign and axis say little."]}, "run_times": {"this_property": ["r²SCAN single point with electric field gradients (12 atoms, 726 k-points, spin-polarised): 1.7 min on 4 vCPUs (Intel Xeon).", "r²SCAN single point with electric field gradients on a coarser k-mesh as a check (12 atoms, 392 k-points, spin-polarised): 2.6 min on 4 vCPUs (Intel Xeon).", "Together these used 17 vCPU-minutes."]}}